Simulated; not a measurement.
{"formula": "Ba4Ir", "space_group": "Fdd2", "property": "Mössbauer parameters", "of": {"nucleus": "193Ir"}, "method": {"name": "r²SCAN", "program": "our DFT code", "known_error": "In our tests its isomer shifts missed 7 measured ones by 0.12 mm/s on average, of a range of 2.5, but none was in an alloy."}, "notes": ["The parameters are for atoms at rest. They are calculated with harder PAW data than usual. Velocities are for the γ ray of 73 keV. The splitting has the sign of eQVzz, for the ground level's tabulated quadrupole moment Q of +751 mb (Stone, IAEA, INDC(NDS)-0833, 2021).", "The hyperfine field rests on the calculated magnetic order, leaves out its orbital and dipolar parts, which can be as large, and isn't given as a value. It has hardly been tested at this nucleus, and may be several times off.", "The isomer shift is against Ir metal, from the density at the nucleus by a straight line that is fitted to the measured shifts of 7 sites. So few sites make the known error itself unsure, and five of them are complex ions, which we calculated in salts of our own choice. We have compared this nucleus's splitting with measurement in only one oxide, where they agreed.", "Spin–orbit coupling is left out, which can move the gradients at and beside Ir. In our tests it moved some heavy elements' by next to nothing, and Bi's in Bi₂Se₃ by over half.", "The gradients are those of the magnetic state, whose order, uneven filling of the orbitals or slight distortion can give a site a gradient or an asymmetry that the structure's symmetry forbids.", "In our repeats, our DFT code's and VASP's largest splittings of this nucleus differed by over a quarter in 8 of 34 crystals.", "Where the asymmetry is near 1, the signs and Vzz's axis say little.", "The remaining notes are on the crystal's structure and ground state.", "r²SCAN can give a metal moments that are too large, or that the real one lacks, and can choose the wrong order."], "caution": "The crystal's structure or ground state is in some doubt; see the notes after the results.", "structure": {"cell": {"a": 14.856, "b": 15.127, "c": 9.21}, "sites": [["Ba", "16b", 0.1076, 0.0932, 0], ["Ba", "16b", 0.1084, 0.0978, 0.4707], ["Ir", "8a", 0, 0, 0.2148]], "relaxed_in": "r²SCAN", "starting_structure": "a calculated one from the Open Quantum Materials Database"}, "values": {"sites": {"Ir": {"isomer_shift_mm_per_s": 3.03, "contact_hyperfine_field_T": null}}}, "ground_state": {"method": "r²SCAN", "program": "our DFT code", "energy_above_hull_meV_per_atom": 8, "magnetic_order": "ferromagnetic", "kind_of_order_is_decided_in_this_method": false}, "notes_on_the_results": {"notes": ["At Ir the calculation gives a contact hyperfine field of +18.0 T, counted as positive along the crystal's net spin moment.", "By Löwdin's projections, Ir's d orbitals hold 8.31 electrons, and dxy + dx²−y² − (dxz + dyz)/2 − dz² is −0.02, with z along the axis of Vzz. These counts move charge from anions to cations, so they compare only between sites with like neighbours, and to about 0.03 electron. A positive imbalance makes Vzz more positive, but uneven p orbitals, which aren't counted, often outweigh it.", "The remaining notes are on the crystal's structure and ground state.", "The crystal lies 8 meV per atom above another structure of this formula, one from OQMD in space group Cmmm.", "The magnetic order is undecided, since a rougher run with opposed spins, which are slight within the atomic spheres, ended near or below parallel spins and wasn't followed up."]}, "run_times": {"this_property": ["Our DFT code, r²SCAN single point with electric field gradients, 2 runs (10 atoms, spin-polarised, 800 eV cutoff): 22 min (768 k-points) and 22 min (360 k-points) on 16 vCPUs (Intel Xeon).", "Our DFT code, r²SCAN single point (10 atoms, 6×6×6 k-mesh, spin-polarised): 9.6 min on 16 vCPUs (Intel Xeon).", "Together these used 14 vCPU-hours."]}}